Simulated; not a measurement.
{"formula": "K2Mg(CO3)2", "space_group": "R-3m", "property": "large polarons", "method": {"name": "r²SCAN, by Fröhlich's model and Feynman's solution of it, from the band masses, the Born charges and the vibrations at Γ", "program": "dft", "known_error": "In our tests on six simple semiconductors and halides, the electrons' coupling lay within 20% of the value that follows from measurements in five (listed by Devreese, arXiv:cond-mat/0004497) and was half of it in CuCl (whose measured phonon we took from memory), and holes, edges of d or f bands and compounds of Pb, Bi or Po weren't tested."}, "notes": ["Masses are in electron masses, at the polar phonons' energy from each band edge, and α is the Fröhlich coupling. The model leaves out short-range forces, which can trap a carrier whatever its α.", "The remaining notes are on the crystal's structure and ground state.", "The gap in r²SCAN is typically 20 to 30% too narrow, by our tests."], "caution": "Some of these results are doubtful; see the notes after them.", "structure": {"cell": {"a": 5.154, "c": 17.184}, "sites": [["K", "6c", 0, 0, 0.2103], ["Mg", "3a", 0, 0, 0], ["C", "6c", 0, 0, 0.404], ["O", "18h", 0.1443, 0.8557, 0.5947]], "relaxed_in": "r²SCAN", "starting_structure": "a calculated one from the Materials Project"}, "values": {"electron_frohlich_coupling": 4.28, "electron_polaron_binding_meV": 262, "electron_polaron_mass_m_e": 3.2, "hole_frohlich_coupling": 6.29, "hole_polaron_binding_meV": null, "hole_polaron_mass_m_e": null, "mean_longitudinal_polar_phonon_meV": 58}, "ground_state": {"method": "r²SCAN", "program": "dft", "energy_above_hull_meV_per_atom": 0, "magnetic_order": "none"}, "notes_on_the_results": {"notes": ["ε∞ is 2.47 and ε₀ is 6.28, and 1/ε∞ − 1/ε₀, as a mean over directions, is 0.246. The longitudinal polar modes that screen most lie between 25 and 192 meV. One mean stands for them only roughly.", "Electrons, at Γ: the conductivity mass is 1.1, and α uses ⟨√m⟩² = 1.1. Summed over the polar modes, α is 4.28, and with a mean phonon of 57 meV the length √(ħ/2mω) is 7.6 Å. The polaron is bound by 262 meV, and its mass is 3.2.", "Holes, at Γ: the conductivity mass is 1.9, and α uses ⟨√m⟩² = 2.3. Summed over the polar modes, α is 6.29, and with a mean phonon of 55 meV the length √(ħ/2mω) is 5.6 Å. The polaron is bound by 388 meV, and its mass is 40. With the band's anisotropy, the coupling is taken to add to the polaron's mass as α = 7.48 would in a round band. By direction and band, the masses run from about 1.3 to 12 or more, so one mass stands for them only roughly. The polaron's binding and mass count as no value, since so strongly coupled a carrier may well trap itself and hop, which a large polaron's model doesn't describe."]}, "run_times": {"this_property": ["r²SCAN DFPT Γ-point phonons, permittivity and Born charges with their ground state (11 atoms, 108 k-points, further k-points of its own for the field's response): 14 s on 16 vCPUs (AMD EPYC).", "r²SCAN single point with band energies (11 atoms, 108 k-points, bands at 56 k-points): 9 s on 4 vCPUs (AMD EPYC).", "Together these used 4.3 vCPU-minutes."]}}